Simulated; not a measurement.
{"property": "core-level binding energies and their shifts (XPS)", "surface": "α-cristobalite SiO₂(101) with 2.4 OSiMe₃ and 2.4 OH per nm²", "species": "hexyne (3-hexyne), after a reaction on the surface. It has become C7H13 (with CH3 from the slab, bonded to the surface's Si). Within the slab 1 Si–C bond opened.", "structure_from": "r²SCAN+rVV10 in our DFT code relaxed it, after a search with a learned potential. That search was for the whole adsorbate and met this product on the way, so other products may lie lower, and the barrier to it wasn't calculated. In that functional it lies at -1.62 eV from the clean slab and the free adsorbate.", "series": ["Core levels of the products of the adsorption of hexyne on the metals, nitrides and oxides that meet in selective deposition, changing the surface"], "slab": "The slab was cut from the bulk crystal, with two sheets of tetrahedra. Its lowest layers are held at the bulk's places, and their cut bonds are capped with H. Its top was annealed with the learned potential PET-MAD-S 1.6, and r²SCAN+rVV10 then chose among several forms. SiMe₃ took the place of H in half of the silanols. Here its cell has 64 O, 36 Si, 58 H and 18 C in all, on 1.63 nm², which makes 0.61 of the added species per nm². The groups are crowded, and this is one of several ways to place them.", "definition": "A binding energy is the energy that takes one electron out of that atom's core shell, with the other electrons relaxed and the nuclei held, as in the main line of an X-ray photoelectron spectrum (XPS). It counts from the clean face's vacuum level, with the substrate's own lines held where they are on the clean face, as spectra are aligned in practice. A measured spectrum counts from the sample's Fermi level, and so lies several eV lower, so it's the distances between the lines here, the substrate's included, that compare with one. A shift is this line less the other, so that a positive one is a higher binding energy. Its initial-state part is the change in the depth of the shell's Kohn–Sham level without a hole, and its final-state part is the rest, which is negative where the hole is better screened. Satellites, multiplets and vibrations are left out.", "method": "Plane-wave PAW DFT in VASP 6.6.1, in r²SCAN, HSE06 and PBEsol, all on that one structure, with a cutoff of 450 eV, real-space projectors, Gaussian smearing of 0.05 eV, the Γ point, and the Coulomb kernel cut off across the vacuum. The PAW files are O, Si_GW, H and C. Each energy is the difference of two self-consistent total energies, with and without the hole (ΔSCF). The hole is spherical and has no spin, and the rest of the core is frozen. The runs have no spin. The electron leaves the slab. Our own classical correction turns the thin slab, with a hole in every cell, into a thick solid with one hole. It treats the hole as a charge in a layered dielectric (after Komsa and Pasquarello, Phys. Rev. Lett. 110, 095505, 2013), whose permittivity is the slab's own answer to a field in r²SCAN. With a hole the bands' fillings are held, with few or no empty bands, so VASP's warnings of too few bands and of their order are expected. The energy is minimised until a step gains under 3 meV, or for at most 16 steps (twice, if those still gain over 30), in PBEsol from the ground state's orbitals, and then in each other functional from the last one's. That aims at the state which grows out of the ground state, though where the hole pulls an empty level down, electrons can drift into it. Charges are Bader's, from critic2, and count the hole's own. They're only a rough guide to a shift, since a hole makes its atom's basin swell, and the border between two atoms of one element moves easily. So a species' gain of Bader electrons overstates what the hole draws from the slab, most of all where its atom is bonded to the surface. A bond here is a distance within about 0.4 Å of the sum of two covalent radii.", "scale": "The calculation gives only differences, so each functional is made to match one measured line of each element, which no shift depends on: C 1s at 290.84 eV in CH4 gas (as given by Wang and Chong, 2025); Si 2p3/2 at 107.1 eV in SiH4 gas (our estimate from the 107.3 eV that Ozaki et al., 2016 give for Si 2p, which we take for the doublet's centre); O 1s at 539.9 eV in H2O gas (as given by Ozaki et al., 2016).", "known_errors": "Our lab check was on OH, water and small molecules on oxides, half of them on TiO₂. r²SCAN missed 14 measured shifts between two lines of one element in one sample by 0.30 eV on average, or 11% of their mean size (HSE06 by 0.31 eV and PBEsol by 0.29 eV), and by 1.1 at most, and had the right sign in 14 of the 14 of 0.2 eV or more. It missed 4 distances between lines of unlike elements by 0.34 eV on average, or 0.16% (HSE06 by 0.26 eV and PBEsol by 0.53 eV), and by 0.5 at most. That met our own marks. It had no case like this one, with such a species on this sort of substrate, so these values' errors may be larger. On the molecules by which we chose the PAW files, r²SCAN's shifts differed on average from those of all-electron PySCF, whose whole core relaxes, by 0.05 eV for C (1%; 10 molecules; 0.03 eV in the final-state part alone), 0.18 eV for Si (7%; 6 molecules; 0.11 eV in the final-state part alone) and 0.03 eV for O (2%; 8 molecules; 0.05 eV in the final-state part alone). In tests on a few insulators and semiconductors, a line moved by 0.03 eV on average and 0.16 at most with the holes twice as far apart, at the same coverage (21 holes, in PBEsol); by 0.03 eV on average and 0.10 at most with a thicker slab (9 holes, in PBEsol); by 0.01 eV on average and 0.08 at most with a finer k-mesh (15 holes, in PBEsol); by 0.03 eV on average and 0.13 at most with a cutoff of 600 eV and exact projectors (9 holes, in r²SCAN). Between our thin slabs of one compound, the distance of the substrate's own lines from each other varies by up to about 0.4 eV (0.7 in SrTiO₃). No shift of a surface species from a free molecule was checked against measurements, and such a one also has the error of the face's vacuum level. The lines are for this coverage, and include the field of the species in the other cells. In three PBEsol tests outside metals, a quarter of the coverage moved a line by 0.14 to 0.37 eV, or 14 to 27% of the species' change to the vacuum level. A line also depends on its structure: bonds 0.02 Å shorter moved one molecule's Hf 4f by 0.22 eV.", "substrate": {"about": "Its own lines are of a hole on one atom near the clean slab's middle, which is only 7 Å under its outermost atoms, moved by their initial-state shifts to the mean of that element's atoms there.", "binding_energy_eV": {"Si 2p3/2": {"r²SCAN": 107.84, "HSE06": 107.87, "PBEsol": 107.58}, "O 1s": {"r²SCAN": 537.27, "HSE06": 537.23, "PBEsol": 537.22}}, "electronic_permittivity_in_the_slab's_middle_in_r²SCAN": 2.2, "change_of_the_vacuum_level_from_the_clean_face's_in_r²SCAN_eV": -0.01}, "lines": [{"line": "C 1s", "atom": "C1", "which_is": "C in C6H10, bonded to 2 C, and to Si of the surface", "atoms_like_it_with_itself": 1, "bond_lengths_ang": {"C": [1.35, 1.52], "surface Si": [1.87]}, "height_over_the_clean_face's_outermost_heavy_atom_ang": 0.2, "binding_energy_eV": {"r²SCAN": 288.19, "HSE06": 288.28, "PBEsol": 288.37}, "shifts": [{"from": "free hexyne's C bonded to 2 C", "eV": {"r²SCAN": -1.61, "HSE06": -1.62, "PBEsol": -1.56}, "initial-state_part_in_r²SCAN_eV": -0.26, "final-state_part_in_r²SCAN_eV": -1.35}], "in_r²SCAN": {"bader_charge_without_and_with_the_hole_e": [-0.67, -1.46], "species'_gain_of_bader_electrons_with_the_hole": 0.42, "correction_for_the_hole's_images_already_included_eV": 2.32}}, {"line": "C 1s", "atom": "C2", "which_is": "C in C6H10, bonded to 2 C, and to C of the surface", "atoms_like_it_with_itself": 1, "bond_lengths_ang": {"C": [1.35, 1.51], "surface C": [1.5]}, "height_over_the_clean_face's_outermost_heavy_atom_ang": 0.4, "binding_energy_eV": {"r²SCAN": 289.07, "HSE06": 289.15, "PBEsol": 289.17}, "shifts": [{"from": "free hexyne's C bonded to 2 C", "eV": {"r²SCAN": -0.73, "HSE06": -0.75, "PBEsol": -0.76}, "initial-state_part_in_r²SCAN_eV": 0.55, "final-state_part_in_r²SCAN_eV": -1.28}], "in_r²SCAN": {"bader_charge_without_and_with_the_hole_e": [-0.09, -1.16], "species'_gain_of_bader_electrons_with_the_hole": 0.69, "correction_for_the_hole's_images_already_included_eV": 2.32}}, {"line": "C 1s", "atom": "C3", "which_is": "C in C6H10, bonded to 3 H and C", "atoms_like_it_with_itself": 2, "bond_lengths_ang": {"H": [1.09, 1.09, 1.09], "C": [1.53]}, "height_over_the_clean_face's_outermost_heavy_atom_ang": -1.1, "binding_energy_eV": {"r²SCAN": 289.12, "HSE06": 289.13, "PBEsol": 289.11}, "shifts": [{"from": "free hexyne's C bonded to 3 H and C", "eV": {"r²SCAN": -1.46, "HSE06": -1.48, "PBEsol": -1.5}, "initial-state_part_in_r²SCAN_eV": -0.4, "final-state_part_in_r²SCAN_eV": -1.06}], "in_r²SCAN": {"bader_charge_without_and_with_the_hole_e": [0.0, -1.1], "species'_gain_of_bader_electrons_with_the_hole": 0.16, "range_of_the_like_atoms'_initial-state_shifts_from_this_one_eV": [0.0, 0.19], "correction_for_the_hole's_images_already_included_eV": 2.23}}, {"line": "C 1s", "atom": "C4", "which_is": "C in C6H10, bonded to 2 H and 2 C", "atoms_like_it_with_itself": 2, "bond_lengths_ang": {"H": [1.09, 1.1], "C": [1.51, 1.53]}, "height_over_the_clean_face's_outermost_heavy_atom_ang": -0.7, "binding_energy_eV": {"r²SCAN": 289.16, "HSE06": 289.18, "PBEsol": 289.18}, "shifts": [{"from": "free hexyne's C bonded to 2 H and 2 C", "eV": {"r²SCAN": -2.12, "HSE06": -2.11, "PBEsol": -2.11}, "initial-state_part_in_r²SCAN_eV": -0.98, "final-state_part_in_r²SCAN_eV": -1.14}], "in_r²SCAN": {"bader_charge_without_and_with_the_hole_e": [0.08, -1.07], "species'_gain_of_bader_electrons_with_the_hole": 0.24, "range_of_the_like_atoms'_initial-state_shifts_from_this_one_eV": [0.0, 0.32], "correction_for_the_hole's_images_already_included_eV": 2.25}}, {"line": "Si 2p3/2", "atom": "Si5", "which_is": "surface Si bonded to O and 2 C, and to C of the species", "atoms_like_it_with_itself": 1, "bond_lengths_ang": {"O": [1.68], "C": [1.87, 1.88], "species C": [1.87]}, "height_over_the_clean_face's_outermost_heavy_atom_ang": -1.4, "binding_energy_eV": {"r²SCAN": 105.41, "HSE06": 105.45, "PBEsol": 105.35}, "shifts": [{"from": "the substrate's own line", "eV": {"r²SCAN": -2.43, "HSE06": -2.42, "PBEsol": -2.23}, "initial-state_part_in_r²SCAN_eV": -1.87, "final-state_part_in_r²SCAN_eV": -0.56}], "in_r²SCAN": {"bader_charge_without_and_with_the_hole_e": [2.89, 2.11], "correction_for_the_hole's_images_already_included_eV": 2.21}}, {"line": "C 1s", "atom": "C6", "which_is": "surface C bonded to 3 H, and to C of the species", "atoms_like_it_with_itself": 1, "bond_lengths_ang": {"H": [1.09, 1.09, 1.1], "species C": [1.5]}, "height_over_the_clean_face's_outermost_heavy_atom_ang": 1.8, "binding_energy_eV": {"r²SCAN": 289.58, "HSE06": 289.6, "PBEsol": 289.57}, "in_r²SCAN": {"bader_charge_without_and_with_the_hole_e": [-0.03, -1.1], "correction_for_the_hole's_images_already_included_eV": 2.43}}], "agreement_of_the_functionals": {"shifts_whose_sign_they_agree_on": 5, "shifts_whose_sign_they_disagree_on": 0, "their_mean_span": "0.07 eV, or 4% of the shifts' mean size"}, "clean_face's_top_atoms'_binding_energies_in_r²SCAN_eV": ["C bonded to 3 H and Si, 0.0 Å deep: 289.00", "Si bonded to O and 3 C, 1.4 Å deep: 105.70", "Si bonded to 4 O, 4.9 Å deep: 107.86", "C bonded to 3 H and Si, 0.8 Å deep: 288.84", "C bonded to 3 H and Si, 1.9 Å deep: 288.60", "Si bonded to 4 O, 4.3 Å deep: 107.73"], "structure": {"about": "In Å, with z along the outward normal. The atoms with lines are numbered, and the rest of the species and the slab's nearest atoms follow.", "cell_ang": [[12.857, 0.0, 0.0], [-2.052, 12.692, 0.0], [0.0, 0.0, 24.0]], "atoms": ["C1 0.00 0.00 0.00", "C2 -1.14 -0.69 0.20", "C3 -1.80 -2.61 -1.29", "C4 -2.04 -1.15 -0.91", "Si5 0.64 0.60 -1.65", "C6 -1.67 -1.05 1.56", "C 0.84 0.47 1.18", "C 1.79 -0.61 1.72", "H -0.78 -2.72 -1.67", "H -2.51 -2.94 -2.06", "H -1.90 -3.28 -0.43", "H -3.08 -1.05 -0.59", "H -1.93 -0.53 -1.80", "H 1.43 1.34 0.89", "H 0.19 0.81 1.99", "H 1.24 -1.49 2.05", "H 2.38 -0.23 2.56", "H 2.49 -0.94 0.94", "H -2.04 -2.07 1.57", "H -0.94 -0.95 2.36", "H -2.52 -0.41 1.80", "O 0.22 -0.43 -2.90", "C -0.08 2.27 -2.07", "C 2.51 0.82 -1.58", "H -0.59 -3.73 -3.39", "H 2.98 0.42 -0.68", "H 1.28 -2.67 -2.33", "H -3.76 1.12 -0.13", "H 1.28 -2.73 -0.57", "H 2.75 1.89 -1.63", "H 0.45 2.71 -2.92", "H 0.03 2.96 -1.23", "H 2.99 0.35 -2.44", "H -1.13 2.20 -2.33", "H 2.43 -1.70 -1.42", "O -3.61 -1.17 -3.62", "H -3.60 -5.21 0.06", "H -2.81 -5.56 -1.47", "H -4.90 -3.85 -2.77", "O 0.02 -4.46 -3.55", "H -3.98 -0.29 -3.52", "C 1.92 -2.67 -1.45"]}, "run_times": ["the ground state of a slab in VASP, in PBEsol and then r²SCAN and then HSE06, with its answer to a field (176 atoms): 1,427 s on 16 vCPUs (Intel Xeon).", "a core hole of a slab in VASP, in PBEsol and then r²SCAN and then HSE06, 6 runs (176 atoms): 987 to 1,585 s each on 16 vCPUs (AMD EPYC)."]}